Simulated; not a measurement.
{"material": "amorphous LaAlO₃", "defect": "P in place of Al", "method": "These results are calculated by density functional theory, in the hybrid HSE06 unless a key names another functional. The film is modelled by 6 periodic cells, with no surface, which were chosen from 8 for a low energy and a wide gap. First the learned potential PET-MAD-S 1.6 quenched them from the melt at about 60 K/ps, with springs to keep hot anions from pairing. r²SCAN then aged each by keeping whichever of over 100 local disturbances lowered it, and r²SCAN+rVV10 relaxed it to zero stress. Plain r²SCAN then relaxed its atoms once more. Each site is a random Al atom of a cell. The film only relaxes about the defect, and isn't melted or annealed with it, so an impurity that was there during growth may be bonded otherwise. Our plane-wave PAW DFT code relaxed each charge at fixed volume and spin, first in r²SCAN (500 eV) from distorted starts and from the neighbouring charges' structures, and then in HSE06 (450 eV) from the best of those, at the k-point (¼, ¼, ¼), with Γ too for the band edges. Spin–orbit coupling and zero-point motion are left out. Charged cells have Kumagai and Oba's correction, and vertical levels that of Gake et al., both in our own code, with the film's dielectric constants from perturbation theory in r²SCAN, at Γ in one to three of its cells.", "known_error": "In our tests, mostly on vacancies, H and main-group guests in oxides and nitrides, a site's thermodynamic level in HSE06 moved by 0.05 eV in VASP at the same structures (root mean square), by 0.2 in a cell four times as large, and by 0.2 with 60% more starts, which moved a mean of six sites by 0.1. Most hardly moved, and a few by 1 eV or more. Those starts moved HSE06's vertical levels by 0.4 eV, and formation energies in both HSE06 and r²SCAN by 0.2, apart from two sites in Si₃N₄. Where we compared them, HSE06's gaps of such cells lay from about 1.5 eV under measured ones (SiO₂ and AlN) to about 1 over (Nb₂O₅), so whether a level near an edge is in a real film's gap isn't settled.", "check_against_measurements": "In HSE06, eleven vertical levels in amorphous oxides were 0.9 eV from measured absorption, photoemission and detrapping energies (root mean square), which misses our bar of 0.6, though an absorption also has the attraction that these leave out. The error in a change was 1.2 eV, against 2.1 for predicting none. HSE06's thermodynamic levels in two silicate glasses failed against redox potentials in melts: under 80% of pairs were in order, and changes were worse than predicting none. A melt compensates each charge and these cells don't, and the errors follow the defect's charge, by about 1 eV for each unit.", "definitions": "A level is the Fermi level at which two relaxed charges are equal in energy, whatever barrier lies between them. A vertical level keeps the atoms of its first charge, and has no attraction between electron and hole. Each method's edges are its own highest filled and lowest empty levels of the same cell with nothing added. They can be tail states, and they and the film's own traps can lie on the miscoordinated atoms that a fast quench leaves. U is the level at which a charge gains an electron less that at which it loses one. It is given only at sites where every carrier is on or beside the defect, and the spin on the P changes in both steps with no bond between anions made or broken, so its mean needn't be the difference of the mean levels. A carrier counts as spread if under about half of it lies in a sphere of 15 atoms' volume. So small a cell can't hold a shallow, hydrogen-like state. A state with no unpaired electron is spin-restricted. Each method has its own state of each charge, which is the lowest that it found, except that one with a spread carrier has to be 0.7 eV lower to count, and one with a carrier trapped elsewhere 0.5 eV. Charges that weren't tried can be lower, as the film itself can trap further carriers. A bond is any contact within 0.45 Å of the covalent radii's sum that no third atom bridges at over 80°. Formation energies have the Fermi level at the method's own valence edge, and exchange atoms with black P and fcc Al. They leave out what the glass itself gained, where undoing the defect shows a gain. If the P held all the change, its formal valence would be the charge plus 3. An atom's spin or share is that in its Voronoi cell.", "charges_tried": ["+2", "+1", "0", "−1"], "site": "2 of 6", "place_angstrom": [1.24, 0.4, 2.74], "bonds_of_the_Al_that_was_there_in_r2scan": "O at 1.74, O at 1.75, O at 1.75, O at 1.88 Å", "the_host_cells_atoms_by_number_of_bonds_in_r2scan": {"Al": {"4": 21}, "La": {"6": 4, "7": 9, "8": 5, "9": 3}, "O": {"3": 17, "4": 43, "5": 3}}, "structure_before_relaxing_made_from_the_r2scan_host": {"lattice_angstrom": [[11.411, -0.065, 0.473], [-0.072, 11.292, -0.058], [0.481, -0.054, 11.593]], "positions_angstrom": {"Al1": [11.92, 5.52, 1.99], "Al2": [7.65, 8.76, 8.84], "Al3": [3.62, 9.73, 10.02], "Al4": [2.26, 4.85, 5.57], "Al5": [9.8, 1.09, 1.59], "Al6": [4.79, 3.87, 7.69], "Al7": [2.15, 7.43, 3.64], "Al8": [10.94, 6.61, 10.83], "Al9": [7.54, 11.59, 9.66], "Al10": [1.24, 2.41, 1.08], "Al11": [5.51, 10.56, 7.52], "Al12": [8.91, 5.59, 6.35], "Al13": [5.72, 2.47, 2.83], "Al14": [5.04, 7.95, 3.65], "Al15": [11.21, 4.38, 7.81], "Al16": [11.03, 9.11, 3.89], "Al17": [5.98, 10.92, 4.45], "Al18": [9.51, 6.64, 3.52], "Al19": [9.07, 0.08, 4.43], "Al20": [2.03, 7.95, 8.75], "La21": [8.03, 2.12, 7.08], "La22": [11.22, 7.58, 7.05], "La23": [10.89, 3.4, 4.6], "La24": [10.33, 2.48, 10.2], "La25": [11.61, 0.79, 6.89], "La26": [2.59, 9.81, 5.88], "La27": [4.68, 11.22, 0.88], "La28": [6.4, 4.93, 4.74], "La29": [2.49, 4.85, 9.91], "La30": [4.94, 7.1, 7.62], "La31": [2.52, 1.21, 9.29], "La32": [8.25, 9.52, 1.08], "La33": [7.91, 5.55, 9.33], "La34": [8.18, 4.66, 1.39], "La35": [7.71, 8.44, 5.52], "La36": [4.89, 7.22, 0.02], "La37": [5.85, 3.12, 10.69], "La38": [0.9, 8.65, 0.45], "La39": [3.65, 1.87, 5.25], "La40": [10.57, 10.08, 9.61], "La41": [3.56, 4.71, 2.23], "O42": [9.11, 0.75, 8.87], "O43": [8.82, 0.12, 2.7], "O44": [9.65, 6.81, 5.29], "O45": [10.56, 2.89, 7.22], "O46": [4.68, 3.48, 3.88], "O47": [9.83, 9.89, 4.88], "O48": [9.22, 5.48, -0.69], "O49": [0.68, 5.33, 6.11], "O50": [7.92, 3.22, 9.22], "O51": [4.08, 0.08, 10.56], "O52": [10.43, 5.29, 2.9], "O53": [11.34, 1.49, 2.53], "O54": [7.36, 6.26, 6.75], "O55": [5.52, 7.23, 5.2], "O56": [8.68, 4.12, 5.49], "O57": [3.75, 9.01, 11.64], "O58": [9.81, 11.26, 0.18], "O59": [1.78, 3.25, 4.93], "O60": [10.53, 8.25, 11.41], "O61": [6.6, 7.56, 9.55], "O62": [9.93, 1.41, 5.13], "O63": [9.84, 5.5, 7.81], "O64": [6.07, 9.25, 0.84], "O65": [1.69, 0.32, 4.42], "O66": [11.75, 6.11, 0.35], "O67": [5.41, 0.83, 3.42], "O68": [0.8, 8.3, 4.4], "O69": [10.1, 8.11, 2.78], "O70": [1.58, 6.9, 2.04], "O71": [3.97, 3.02, 9.0], "O72": [4.21, 9.69, 8.34], "O73": [3.37, 7.13, 9.54], "O74": [4.88, 10.88, 5.86], "O75": [2.4, 1.2, 1.7], "O76": [0.5, 7.11, 8.93], "O77": [2.4, 7.83, 7.04], "O78": [4.92, 2.62, 1.3], "O79": [9.18, 8.35, 8.1], "O80": [8.06, 9.93, 10.06], "O81": [2.54, 0.83, 6.97], "O82": [7.84, 6.34, 3.25], "O83": [6.92, 0.94, 11.19], "O84": [3.41, 8.65, 3.8], "O85": [6.45, 0.52, 8.38], "O86": [5.79, 3.03, 6.52], "O87": [11.96, 4.01, 9.31], "O88": [1.6, 2.62, 10.98], "O89": [6.64, 9.19, 7.42], "O90": [9.86, 2.6, 12.53], "O91": [7.56, -0.02, 5.32], "O92": [5.54, 5.1, 8.67], "O93": [6.94, 5.09, 11.51], "O94": [2.67, 5.9, 4.26], "O95": [6.22, 9.33, 3.75], "O96": [4.9, 6.7, 2.41], "O97": [0.39, 9.89, 7.0], "O98": [1.85, 9.47, 9.71], "O99": [3.58, 5.05, -0.03], "O100": [11.72, 0.84, 9.28], "O101": [1.25, 4.02, 1.84], "O102": [11.96, 10.05, 2.72], "O103": [3.56, 4.73, 6.75], "O104": [7.18, 3.36, 3.02], "P105": [1.24, 0.4, 2.74]}}, "gap_in_hse06_ev": 5.29, "gap_in_r2scan_ev": 4.23, "levels": [{"charges": "+2/+1", "above_valence_edge_in_hse06_ev": 4.62, "below_conduction_edge_in_hse06_ev": 0.67, "above_valence_edge_in_r2scan_ev": 3.81, "notes_on_hse06": ["Here a carrier lies mainly on the film's atoms beyond the defect's first neighbours at charge +1, in a trap that the film has anyway or that the defect made."]}, {"charges": "+1/0", "above_valence_edge_in_hse06_ev": 2.76, "below_conduction_edge_in_hse06_ev": 2.53, "above_valence_edge_in_r2scan_ev": 1.97, "notes_on_hse06": ["Here a carrier lies mainly on the film's atoms beyond the defect's first neighbours at charge +1, in a trap that the film has anyway or that the defect made."]}, {"charges": "0/−1", "above_valence_edge_in_hse06_ev": 5.18, "below_conduction_edge_in_hse06_ev": 0.11, "above_valence_edge_in_r2scan_ev": 4.24, "notes_on_hse06": ["Here the spin changes on the atoms beside the P, and hardly on the P itself."]}, {"charges": "+2/0", "above_valence_edge_in_hse06_ev": 3.69, "below_conduction_edge_in_hse06_ev": 1.6, "above_valence_edge_in_r2scan_ev": 2.89}], "vertical_levels": [{"from_charge": "0", "to_charge": "+1", "above_valence_edge_in_hse06_ev": -0.02, "below_conduction_edge_in_hse06_ev": 5.31, "notes_on_hse06": ["Here it lies within the valence band."]}], "states_in_hse06": [{"charge": "+2", "unpaired_electrons": 0, "lowest_of_the_charges_tried_at_fermi_levels": "below 3.69 eV", "formation_energy_in_r2scan_ev": -3.02, "correction_included_in_hse06_ev": 0.41, "bonds_of_the_added_P": "O at 1.52, O at 1.52, O at 1.54, O at 1.57 Å", "unpaired_electrons_tried_in_either_method": [0], "starts": {"HSE06": 1, "r²SCAN": 12}, "largest_force_ev_per_angstrom": 0.041, "relaxed_positions_of_atoms_that_moved_over_0.15_angstrom": {"Al1": [11.9, 5.79, 1.99], "Al3": [3.67, 9.73, 9.88], "Al5": [8.82, 1.46, 1.56], "Al8": [10.92, 6.99, 10.95], "Al10": [0.4, 2.72, 0.92], "Al13": [5.78, 2.28, 2.51], "Al16": [10.85, 9.16, 3.98], "La23": [10.97, 3.51, 4.73], "La24": [10.36, 2.28, 10.13], "La27": [4.7, 11.02, 0.77], "La28": [6.29, 5.08, 4.86], "La29": [2.37, 4.78, 10.21], "La36": [5.03, 7.14, 0.17], "La38": [1.17, 8.93, 0.48], "La39": [3.88, 1.93, 5.24], "La40": [10.52, 10.02, 9.46], "La41": [3.5, 4.58, 2.27], "O46": [5.17, 3.48, 3.65], "O47": [9.76, 9.99, 5.05], "O48": [9.04, 6.07, -0.43], "O50": [8.07, 3.18, 9.3], "O52": [10.5, 5.44, 2.97], "O53": [12.22, 1.51, 2.71], "O57": [3.96, 8.9, 11.41], "O58": [9.05, 11.82, 0.04], "O59": [2.05, 3.32, 4.73], "O60": [10.75, 8.68, 11.52], "O62": [10.05, 1.49, 4.98], "O64": [6.15, 9.15, 0.93], "O65": [1.77, 0.24, 4.12], "O66": [11.74, 6.41, 0.36], "O69": [9.82, 8.23, 2.92], "O70": [1.59, 7.14, 2.0], "O71": [3.83, 3.12, 9.03], "O73": [3.22, 6.86, 9.4], "O75": [2.42, -0.29, 1.69], "O76": [0.29, 7.33, 8.91], "O78": [4.59, 2.44, 1.26], "O81": [2.51, 0.86, 6.78], "O82": [7.82, 6.09, 3.25], "O86": [5.69, 2.92, 6.58], "O87": [11.82, 4.09, 9.45], "O88": [1.42, 2.42, 10.91], "O90": [10.52, 2.73, 13.02], "O91": [7.55, 0.15, 5.32], "O92": [5.67, 4.99, 8.68], "O93": [7.0, 4.95, 11.57], "O101": [1.16, 4.23, 1.47], "O102": [11.57, 10.35, 2.86], "O103": [3.76, 4.8, 6.58], "O104": [7.43, 2.52, 1.94], "P105": [1.36, 0.2, 2.65]}}, {"charge": "+1", "unpaired_electrons": 1, "carriers": "some trapped elsewhere in the film", "formation_energy_in_r2scan_ev": 0.79, "correction_included_in_hse06_ev": 0.19, "bonds_of_the_added_P": "O at 1.52, O at 1.53, O at 1.53, O at 1.57 Å", "atoms_with_most_spin": [{"atom": "La34", "spin": 0.3, "from_the_added_atom_angstrom": 7.0, "bonds": "O at 2.22, O at 2.39, O at 2.45, O at 2.50, O at 2.83, O at 3.13, La at 4.05 Å"}, {"atom": "La24", "spin": 0.25, "from_the_added_atom_angstrom": 6.1, "bonds": "O at 2.33, O at 2.43, O at 2.47, O at 2.48, O at 2.66, O at 2.74, O at 2.88, La at 4.05 Å"}], "other_minima": [{"uncorrected_energy_over_this_in_hse06_ev": 0.3, "unpaired_electrons": 1}], "unpaired_electrons_tried_in_either_method": [1], "starts": {"HSE06": 2, "r²SCAN": 25}, "largest_force_ev_per_angstrom": 0.031, "relaxed_positions_of_atoms_that_moved_over_0.15_angstrom": {"Al1": [11.9, 5.81, 1.97], "Al3": [3.69, 9.76, 9.88], "Al5": [8.91, 1.56, 1.74], "Al8": [10.88, 7.14, 10.97], "Al10": [0.46, 2.69, 1.04], "Al13": [5.82, 2.31, 2.54], "Al16": [10.89, 9.18, 3.97], "La24": [10.31, 2.34, 10.11], "La25": [11.71, 0.87, 6.8], "La27": [4.77, 11.03, 0.78], "La28": [6.32, 5.08, 4.85], "La29": [2.34, 4.8, 10.25], "La32": [8.37, 9.73, 1.04], "La34": [8.25, 4.87, 1.3], "La36": [5.1, 7.17, 0.17], "La38": [1.21, 8.95, 0.49], "La39": [3.88, 1.97, 5.27], "La40": [10.56, 10.07, 9.39], "O43": [8.69, 0.14, 2.79], "O46": [5.14, 3.48, 3.67], "O47": [9.74, 9.92, 5.02], "O48": [8.88, 6.44, -0.39], "O52": [10.49, 5.48, 2.94], "O53": [12.63, 1.5, 2.7], "O57": [4.01, 8.89, 11.37], "O58": [9.16, 12.0, 0.17], "O59": [1.89, 3.21, 4.82], "O60": [10.84, 8.84, 11.53], "O64": [6.2, 9.19, 0.92], "O65": [1.91, 0.19, 4.18], "O66": [11.68, 6.46, 0.35], "O69": [9.91, 8.25, 2.86], "O70": [1.62, 7.14, 1.99], "O71": [3.85, 3.15, 9.07], "O73": [3.17, 6.84, 9.4], "O75": [2.57, -0.51, 1.81], "O76": [0.24, 7.43, 8.92], "O78": [4.66, 2.47, 1.24], "O82": [7.82, 6.19, 3.33], "O88": [1.29, 2.42, 10.97], "O90": [10.73, 2.58, 13.81], "O94": [2.52, 5.86, 4.16], "O99": [3.69, 5.13, 0.08], "O101": [1.2, 4.27, 1.44], "O102": [11.62, 10.44, 2.92], "O103": [3.69, 4.68, 6.54], "O104": [7.48, 2.62, 2.06], "P105": [1.53, 0.15, 2.71]}}, {"charge": "0", "unpaired_electrons": 0, "carriers": "on or beside the defect", "lowest_of_the_charges_tried_at_fermi_levels": "above 3.69 eV and below 5.18 eV", "formation_energy_in_r2scan_ev": 2.76, "bonds_of_the_added_P": "O at 1.57, O at 1.58, O at 1.66, La at 3.25 Å", "other_minima": [{"uncorrected_energy_over_this_in_hse06_ev": 0.17, "unpaired_electrons": 0}], "unpaired_electrons_tried_in_either_method": [0, 2], "starts": {"HSE06": 2, "r²SCAN": 47}, "largest_force_ev_per_angstrom": 0.016, "relaxed_positions_of_atoms_that_moved_over_0.15_angstrom": {"Al4": [2.17, 4.7, 5.57], "Al5": [9.38, 1.34, 1.47], "Al8": [10.94, 6.81, 10.86], "Al10": [0.84, 2.5, 1.14], "La23": [10.8, 3.36, 4.43], "La25": [11.7, 0.91, 6.87], "La27": [4.79, 11.04, 0.91], "La34": [8.12, 4.81, 1.36], "La39": [3.77, 1.94, 5.37], "O43": [8.65, 0.22, 2.65], "O45": [10.49, 2.84, 7.41], "O48": [9.07, 5.88, -0.61], "O53": [10.7, 2.13, 2.35], "O58": [9.6, 11.47, 0.09], "O59": [1.64, 3.08, 4.99], "O60": [10.7, 8.48, 11.45], "O65": [2.04, 0.17, 4.24], "O69": [10.29, 8.17, 2.73], "O75": [1.85, 1.34, 2.02], "O82": [7.87, 6.53, 3.33], "O84": [3.41, 8.54, 3.93], "O87": [11.88, 4.09, 9.41], "O90": [9.24, 2.69, 12.2], "O94": [2.53, 5.78, 4.26], "O102": [12.07, 10.28, 2.84], "O103": [3.5, 4.45, 6.67], "P105": [2.1, -0.06, 2.68]}}, {"charge": "−1", "unpaired_electrons": 1, "carriers": "on or beside the defect", "lowest_of_the_charges_tried_at_fermi_levels": "above 5.18 eV", "formation_energy_in_r2scan_ev": 7.0, "correction_included_in_hse06_ev": 0.07, "bonds_of_the_added_P": "O at 1.57, O at 1.63, O at 1.68, La at 3.48 Å", "atoms_with_most_spin": [{"atom": "La26", "spin": 0.25, "from_the_added_atom_angstrom": 3.5, "bonds": "O at 2.37, O at 2.50, O at 2.50, O at 2.56, O at 2.57, O at 2.61, O at 2.63 Å"}, {"atom": "La25", "spin": 0.17, "from_the_added_atom_angstrom": 3.5, "bonds": "O at 2.36, O at 2.36, O at 2.39, O at 2.41, O at 2.52, O at 3.16, P at 3.48 Å"}, {"atom": "P105", "spin": 0.13}, {"atom": "Al16", "spin": 0.1, "from_the_added_atom_angstrom": 2.9, "bonds": "O at 1.74, O at 1.77, O at 1.79, O at 1.81 Å"}], "other_minima": [{"uncorrected_energy_over_this_in_hse06_ev": 0.06, "unpaired_electrons": 1}], "unpaired_electrons_tried_in_either_method": [1], "starts": {"HSE06": 2, "r²SCAN": 33}, "largest_force_ev_per_angstrom": 0.02, "relaxed_positions_of_atoms_that_moved_over_0.15_angstrom": {"Al5": [9.4, 1.34, 1.46], "Al8": [10.95, 6.78, 10.88], "Al10": [0.91, 2.46, 1.05], "Al16": [11.19, 9.27, 4.05], "Al18": [9.67, 6.78, 3.53], "La23": [10.9, 3.25, 4.43], "La32": [8.2, 9.65, 1.02], "La34": [8.16, 4.86, 1.34], "La38": [0.92, 8.74, 0.58], "La39": [3.8, 1.91, 5.33], "O43": [8.66, 0.23, 2.66], "O45": [10.51, 2.8, 7.35], "O48": [9.13, 5.79, -0.66], "O51": [3.92, 0.16, 10.7], "O53": [10.77, 2.09, 2.29], "O58": [9.56, 11.45, 0.1], "O60": [10.62, 8.42, 11.5], "O62": [9.78, 1.41, 5.19], "O65": [2.84, 0.16, 3.8], "O67": [5.59, 0.87, 3.43], "O69": [10.46, 8.19, 2.82], "O72": [4.26, 9.73, 8.48], "O75": [1.91, 1.19, 1.79], "O81": [2.44, 0.8, 6.84], "O82": [7.97, 6.61, 3.28], "O90": [9.27, 2.7, 12.2], "O102": [12.22, 10.27, 2.94], "O103": [3.53, 4.54, 6.69], "O104": [7.18, 3.5, 2.95], "P105": [1.44, 0.48, 3.17]}}]}